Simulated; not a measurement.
{"material": "amorphous SiO₂/largely crystalline HfO₂ with an oxide layer of 50% La and 50% Tm", "family": "dipole layers between amorphous silica and largely crystalline hafnia", "design": {"dopant": "La", "codopant": "Tm", "share": 50}, "added_cations_1e14_per_cm2": {"La": 3.63, "Tm": 3.63}, "method": "Learned potentials made this structure. NEP89 quenched the two films, and PET-MAD relaxed them, and then, with every mass set to 25 u, melted the middle of the stack at 5000 K, held it at 3200 K for 4.5 ps, cooled it to 1400 K in 9 ps and then to 100 K, and relaxed it. r²SCAN in our DFT code at 500 eV (PAW, Γ point, dipole correction) then relaxed it for up to 12 steps, towards 0.12 eV/Å. Atoms tagged 0 stayed where the potentials put them, and those tagged 2 moved as one body. The undoped stacks' and crystalline oxides' values were calculated beforehand in our DFT code, with the same PAW files. A threshold shift is the vacuum step of a blank, which is the same stack with a layer of HfO₂, less this stack's. The learned potential is poor for open 4f shells, so it melted Lu in place of Tm, and only the DFT relaxation tells the two apart. There Tm is trivalent, with its 4f electrons held in the core, so their levels are left out of the gap.", "check_against_measurements": "This method missed its check: for six elements, differences between mean shifts were 0.32 V off, where 0.25 was allowed and predicting no change gives 0.44. That supports a large change's direction, and not its size. The other quantities are unchecked. No measured shift was compared for Tm.", "limits": "There is no silicon channel, gate metal or fixed charge, and the layer was put at the interface by hand. The potentials have no explicit long-range electrostatics. PET-MAD's energies favour large dipoles more than r²SCAN's do, so it probably exaggerates differences between layers. The slab's free faces can set its gap. The melt's height is fixed by an assumed volume for each oxide, which the added thickness mostly repeats.", "note": "This is one small glass. Its step scatters from glass to glass by 0.6 to 1.2 V, depending on the layer, so only the mean of many is a prediction. A state's shares are as our DFT code divides it among the atoms, and another division would give other shares.", "caution": "Some of these results are doubtful; see the notes after them.", "zero_of_the_shifts": "The blank only adds HfO₂ to HfO₂, which should shift nothing, yet its vacuum step lies 0.26 ± 0.05 V from that of the stack with no layer, for an unknown cause. So the zero of these shifts is unsure by about that much, and those from the blank were mostly more negative than the measured ones.", "threshold_shift_of_all_cells_V": {"mean": -0.441, "standard_error": 0.075, "cells": 128, "mean_from_the_stack_with_no_layer": -0.177}, "r2SCAN": {"vacuum_step_hafnia_less_silica_eV": -0.917, "slab_gap_eV": 4.297, "highest_filled_state_shares": {"O": 0.94, "Si": 0.01, "Hf": 0.02, "Tm": 0.02, "La": 0.02}, "lowest_empty_state_shares": {"O": 0.39, "Si": 0.0, "Hf": 0.61, "Tm": 0.0, "La": 0.0}, "threshold_shift_V": -1.468, "largest_force_left_eV_per_angstrom": 0.08, "dopants": {"La": {"effective_coordination_number": 4.48, "oxygen_bond_angstrom": 2.374, "share_of_its_oxygens_on_Si": 0.47, "share_of_its_oxygens_on_Hf": 0.42}, "Tm": {"effective_coordination_number": 5.38, "oxygen_bond_angstrom": 2.207, "share_of_its_oxygens_on_Si": 0.35, "share_of_its_oxygens_on_Hf": 0.65}}, "Si_O_Si_bridges": 42, "oxygens_on_one_Si": 12, "O_O_bonds": 0}, "structure_from_the_learned_potentials": {"cell_angstrom": [10.5, 10.5, 30.0], "elements": "O Si Si Si O O O Si O O O Si Si O Si O Si Si Si O Si O O Si O O O Si Si O O O O O Si O O Si O O Si O O O O Si O O Si O O O O Si O Si O O O Si Si O O Si O O O O O O O O Hf O O Hf O O O O Hf O O Hf Hf O Hf O O O Hf O Hf O O O O O Hf O Hf O O O Hf O O Hf O O Hf Hf O O Hf O O O O Hf Hf O O O O Hf O Hf O O Hf O O O Hf O O O Hf O Hf O O Hf O O O O O Tm Tm La O La O Tm O O O Tm O La O La", "tags": "11100011111001000110111001011001110001011000001100101011000001110010000121212211121221122211111221212111221211112122221122111122221211222222112111111111111111111111", "positions_angstrom": [[10.237, 2.758, 12.441], [4.606, 3.986, 11.654], [6.535, 7.251, 9.441], [1.159, 3.825, 6.238], [6.919, 7.622, 6.254], [6.469, 1.469, 6.475], [10.314, 4.216, 10.232], [7.267, 5.671, 11.787], [2.312, 7.661, 18.163], [10.454, 1.993, 17.311], [3.034, 7.942, 10.611], [8.874, 3.632, 6.564], [10.361, 4.846, 8.739], [5.138, 2.548, 12.155], [3.841, 4.795, 6.042], [1.033, 4.197, 7.825], [7.846, 0.888, 7.153], [8.21, 0.912, 10.27], [3.257, 9.514, 10.413], [4.77, 3.497, 5.643], [0.026, 2.969, 14.058], [7.171, 0.02, 11.143], [4.443, 10.186, 11.319], [8.081, 8.376, 7.138], [1.217, 0.791, 8.475], [3.4, 4.67, 12.462], [1.856, 8.238, 7.656], [6.447, 7.771, 13.941], [0.57, 10.438, 9.696], [8.982, 2.022, 6.857], [10.392, 9.069, 9.108], [5.825, 5.019, 11.717], [5.85, 8.198, 10.552], [9.908, 7.526, 19.377], [2.26, 1.358, 7.372], [3.602, 4.779, 7.641], [3.718, 9.927, 8.865], [10.055, 0.922, 16.153], [2.317, 4.683, 5.45], [8.21, 2.496, 10.67], [9.305, 3.478, 11.355], [7.567, 8.204, 8.697], [1.594, 2.268, 6.223], [10.159, 4.002, 5.612], [4.715, 6.122, 5.72], [6.066, 3.047, 6.526], [7.305, 6.746, 12.999], [6.255, 1.184, 14.273], [0.318, 7.854, 8.131], [0.245, 6.421, 8.905], [1.802, 10.222, 10.718], [8.157, 9.908, 6.596], [9.795, 0.579, 10.45], [4.162, 3.597, 8.584], [0.389, 10.091, 16.508], [5.916, 9.536, 11.49], [7.372, 3.883, 6.002], [3.384, 2.216, 8.184], [7.768, 0.681, 8.738], [3.17, 9.232, 7.489], [5.41, 7.195, 6.73], [4.019, 3.953, 10.124], [7.466, 6.213, 10.265], [5.172, 2.257, 13.787], [5.585, 6.609, 8.245], [2.811, 0.039, 6.596], [3.63, 2.046, 14.225], [9.612, 7.793, 7.01], [8.996, 4.578, 7.886], [4.389, 8.449, 6.798], [5.712, 3.369, 8.098], [0.687, 6.72, 12.805], [4.212, 0.034, 24.122], [1.702, 3.372, 18.919], [5.685, 0.035, 22.737], [2.983, 10.292, 20.412], [2.92, 8.792, 24.494], [8.205, 7.034, 22.542], [2.471, 6.244, 15.539], [7.252, 7.142, 18.647], [8.053, 3.605, 20.328], [8.208, 3.534, 22.544], [9.493, 2.093, 20.323], [4.212, 3.535, 24.124], [6.797, 5.288, 23.028], [4.163, 8.399, 20.414], [6.474, 6.888, 16.732], [5.68, 7.036, 22.734], [0.113, 1.784, 24.545], [0.113, 8.786, 24.547], [3.612, 7.729, 16.285], [1.669, 5.378, 21.008], [2.922, 3.73, 20.425], [6.988, 1.77, 20.854], [9.221, 5.111, 19.676], [2.959, 0.036, 22.536], [5.36, 8.784, 24.55], [1.629, 8.782, 20.819], [9.464, 3.534, 24.125], [5.211, 7.101, 14.767], [1.546, 5.289, 23.023], [4.673, 0.194, 19.505], [7.031, 5.311, 20.944], [1.951, 1.668, 20.873], [1.55, 1.787, 23.021], [0.428, 7.038, 22.732], [10.001, 10.279, 19.313], [6.8, 1.785, 23.03], [7.209, 0.077, 18.797], [1.257, 3.992, 14.214], [2.707, 7.038, 20.308], [8.384, 0.223, 20.386], [5.684, 3.536, 22.737], [4.551, 2.902, 19.8], [1.549, 8.787, 23.02], [0.434, 0.037, 22.731], [0.111, 5.286, 24.547], [5.358, 5.286, 24.55], [3.564, 5.433, 19.447], [0.606, 1.682, 19.17], [9.462, 7.036, 24.124], [8.21, 0.029, 22.544], [8.001, 5.55, 16.518], [0.415, 5.048, 17.075], [3.358, 9.521, 15.645], [5.831, 1.751, 18.89], [2.957, 3.537, 22.54], [9.467, 0.033, 24.124], [8.171, 5.288, 24.498], [8.173, 1.787, 24.499], [0.534, 8.87, 18.16], [2.917, 5.291, 24.494], [1.964, 0.132, 18.665], [8.447, 0.856, 16.017], [6.798, 8.786, 23.028], [2.953, 7.045, 22.538], [0.432, 3.538, 22.732], [2.921, 1.788, 24.493], [4.209, 7.037, 24.123], [5.361, 1.785, 24.55], [8.266, 6.9, 20.428], [5.495, 8.684, 17.135], [8.171, 8.785, 24.5], [9.492, 6.03, 17.844], [3.181, 3.433, 16.512], [8.495, 4.674, 12.072], [10.154, 7.623, 16.823], [7.392, 8.801, 20.841], [4.743, 6.098, 17.088], [5.847, 8.9, 19.243], [3.382, 4.351, 14.645], [2.823, 1.156, 16.209], [7.291, 3.192, 18.521], [0.044, 6.068, 14.787], [9.248, 3.704, 14.72], [2.492, 5.021, 17.572], [5.568, 3.71, 14.501], [5.5, 1.429, 16.944], [7.346, 8.271, 15.214], [6.562, 10.348, 15.892], [6.072, 9.053, 13.031], [1.915, 6.121, 11.258], [0.302, 1.516, 14.783], [7.368, 3.194, 15.972]]}, "structure_after_r2SCAN": {"cell_angstrom": [10.5, 10.5, 30.0], "elements": "O Si Si Si O O O Si O O O Si Si O Si O Si Si Si O Si O O Si O O O Si Si O O O O O Si O O Si O O Si O O O O Si O O Si O O O O Si O Si O O O Si Si O O Si O O O O O O O O Hf O O Hf O O O O Hf O O Hf Hf O Hf O O O Hf O Hf O O O O O Hf O Hf O O O Hf O O Hf O O Hf Hf O O Hf O O O O Hf Hf O O O O Hf O Hf O O Hf O O O Hf O O O Hf O Hf O O Hf O O O O O Tm Tm La O La O Tm O O O Tm O La O La", "tags": "11100011111001000110111001011001110001011000001100101011000001110010000121212211121221122211111221212111221211112122221122111122221211222222112111111111111111111111", "positions_angstrom": [[10.155, 2.742, 12.458], [4.521, 3.997, 11.648], [6.516, 7.272, 9.443], [1.159, 3.825, 6.238], [6.919, 7.622, 6.254], [6.469, 1.469, 6.475], [10.297, 4.201, 10.227], [7.213, 5.658, 11.798], [2.096, 7.712, 18.176], [10.122, 2.033, 17.366], [2.998, 7.972, 10.614], [8.874, 3.632, 6.564], [10.361, 4.846, 8.739], [4.967, 2.54, 12.165], [3.841, 4.795, 6.042], [1.033, 4.197, 7.825], [7.846, 0.888, 7.153], [8.193, 0.911, 10.273], [3.244, 9.537, 10.415], [4.77, 3.497, 5.643], [-0.115, 3.023, 14.076], [7.158, 0.024, 11.16], [4.422, 10.21, 11.328], [8.081, 8.376, 7.138], [1.217, 0.791, 8.475], [3.346, 4.737, 12.456], [1.856, 8.238, 7.656], [6.299, 7.729, 13.955], [0.561, 10.446, 9.698], [8.982, 2.022, 6.857], [10.392, 9.069, 9.108], [5.808, 4.94, 11.692], [5.816, 8.236, 10.523], [9.696, 7.541, 19.42], [2.26, 1.358, 7.372], [3.602, 4.779, 7.641], [3.718, 9.927, 8.865], [9.83, 0.959, 16.177], [2.317, 4.683, 5.45], [8.179, 2.502, 10.654], [9.269, 3.482, 11.348], [7.567, 8.204, 8.697], [1.594, 2.268, 6.223], [10.159, 4.002, 5.612], [4.715, 6.122, 5.72], [6.066, 3.047, 6.526], [7.19, 6.692, 13.048], [6.004, 1.142, 14.27], [0.318, 7.854, 8.131], [0.245, 6.421, 8.905], [1.793, 10.252, 10.718], [8.157, 9.908, 6.596], [9.78, 0.586, 10.441], [4.162, 3.597, 8.584], [0.176, 10.142, 16.554], [5.888, 9.549, 11.496], [7.372, 3.883, 6.002], [3.384, 2.216, 8.184], [7.768, 0.681, 8.738], [3.17, 9.232, 7.489], [5.41, 7.195, 6.73], [3.965, 3.965, 10.112], [7.423, 6.243, 10.296], [4.967, 2.258, 13.794], [5.585, 6.609, 8.245], [2.811, 0.039, 6.596], [3.415, 2.114, 14.219], [9.612, 7.793, 7.01], [8.996, 4.578, 7.886], [4.389, 8.449, 6.798], [5.712, 3.369, 8.098], [0.548, 6.778, 12.833], [3.98, 0.067, 24.154], [1.465, 3.401, 18.935], [5.452, 0.068, 22.769], [2.742, 10.335, 20.438], [2.687, 8.825, 24.526], [7.972, 7.066, 22.575], [2.24, 6.305, 15.557], [7.035, 7.157, 18.664], [7.812, 3.639, 20.348], [7.975, 3.567, 22.576], [9.246, 2.123, 20.353], [3.98, 3.568, 24.157], [6.564, 5.32, 23.061], [3.924, 8.442, 20.462], [6.241, 6.88, 16.751], [5.447, 7.069, 22.767], [-0.119, 1.817, 24.577], [-0.12, 8.819, 24.58], [3.382, 7.782, 16.334], [1.432, 5.413, 21.043], [2.676, 3.76, 20.451], [6.735, 1.805, 20.883], [8.976, 5.135, 19.7], [2.726, 0.068, 22.569], [5.128, 8.816, 24.582], [1.392, 8.82, 20.842], [9.232, 3.567, 24.158], [5.019, 7.084, 14.729], [1.313, 5.322, 23.055], [4.418, 0.218, 19.495], [6.802, 5.345, 20.978], [1.701, 1.703, 20.906], [1.317, 1.82, 23.054], [0.196, 7.071, 22.764], [9.755, 10.306, 19.355], [6.567, 1.818, 23.062], [6.971, 0.107, 18.832], [1.106, 4.065, 14.212], [2.479, 7.074, 20.35], [8.14, 0.264, 20.417], [5.452, 3.569, 22.77], [4.3, 2.928, 19.82], [1.316, 8.82, 23.053], [0.201, 0.069, 22.764], [-0.122, 5.319, 24.58], [5.125, 5.319, 24.583], [3.334, 5.474, 19.489], [0.358, 1.721, 19.195], [9.23, 7.068, 24.157], [7.978, 0.062, 22.577], [7.766, 5.54, 16.546], [0.176, 5.105, 17.102], [3.265, 9.58, 15.666], [5.593, 1.78, 18.912], [2.724, 3.57, 22.573], [9.235, 0.066, 24.156], [7.938, 5.32, 24.531], [7.941, 1.82, 24.532], [0.292, 8.904, 18.212], [2.684, 5.324, 24.526], [1.714, 0.174, 18.701], [8.23, 0.855, 15.968], [6.565, 8.818, 23.06], [2.72, 7.077, 22.571], [0.199, 3.57, 22.765], [2.688, 1.821, 24.526], [3.977, 7.07, 24.155], [5.128, 1.818, 24.583], [8.034, 6.927, 20.457], [5.269, 8.67, 17.165], [7.938, 8.817, 24.533], [9.244, 6.065, 17.878], [2.957, 3.482, 16.507], [8.481, 4.701, 12.049], [9.892, 7.673, 16.865], [7.155, 8.828, 20.874], [4.49, 6.097, 17.058], [5.617, 8.924, 19.274], [3.243, 4.442, 14.66], [2.613, 1.208, 16.2], [7.049, 3.216, 18.546], [-0.147, 6.126, 14.817], [9.083, 3.744, 14.7], [2.268, 5.059, 17.6], [5.405, 3.695, 14.516], [5.31, 1.456, 16.96], [7.151, 8.23, 15.261], [6.311, 10.335, 15.9], [6.016, 9.02, 13.023], [1.817, 6.198, 11.321], [0.141, 1.586, 14.848], [7.201, 3.19, 15.993]]}, "notes_on_the_results": {"known_limit": "Where our DFT code holds a lanthanide's 4f shell in the core, it uses pslibrary's PAW files with an added f projector. That projector was set by agreement with VASP, so a repeat in VASP isn't wholly independent. "}, "run_times": ["melt and quench of 2 cells with the learned potential PET-MAD, 64 runs (164 atoms): 2,121 to 5,505 s each on 4 vCPUs (AMD EPYC, Intel Xeon).", "r²SCAN relaxation in our DFT code, 128 runs (164 atoms): 119 to 1,366 s each on 16 vCPUs (AMD EPYC, Intel Xeon).", "HSE06 single point in our DFT code, 4 runs (164 atoms): 464 to 1,400 s each on 16 vCPUs (AMD EPYC, Intel Xeon)."]}